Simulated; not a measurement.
{"formula": "MnPtRhO6", "space_group": "P-31c", "property": "relaxed structure and formation energy", "method": {"name": "r²SCAN", "program": "our DFT code", "known_error": "On oxides and halides in our tests, it missed measured formation enthalpies by 0.07 eV per atom and volumes by 1% on average. Its competing phases and elements may have used any of our builds. Put on one zero, their energies agreed within 0.13 meV per atom in nine of ten, but about one magnetic run in fifty ended in another state."}, "notes": ["A learned potential took the relaxation's first steps, and DFT finished it. No distortion of lower symmetry was looked for, except any that an order of spins or orbitals brings, so the crystal may be unstable against one.", "The values with spin–orbit coupling rest on a further run, with no atom moved and the spins started along c. All the others leave it out. In our tests on six compounds, our DFT code and VASP differed by 0.01 eV per atom on average in the coupling's effect on the formation energy.", "The hull is built from a list of measured and predicted phases of these elements, in the same method. Most of those were relaxed by a learned potential and then loosely by DFT, which in a few left the potential's cell as it was.", "In our tests the cohesive energies of 22 transition metals missed by 0.4 eV per atom on average, and a compound carries its elements' errors in proportion.", "The states at the Fermi level are averaged over about 0.1 eV.", "Our list of phases has no other structure of this formula, so none was compared.", "Without a U, r²SCAN can turn an insulating oxide or halide with moments into a metal.", "The magnetic orders were compared without spin–orbit coupling, which is strong on Rh, and can change which is lowest.", "r²SCAN can give a metal moments that are too large, or that the real one lacks, and can choose the wrong order."], "caution": "Some of these results are doubtful; see the notes after them.", "values": {"formation_energy_eV_per_atom": -1.028, "energy_above_hull_meV_per_atom": 169, "cohesive_energy_eV_per_atom": 4.52, "band_gap_eV": 0.0, "states_at_fermi_level_per_eV_per_atom": 0.36, "unenhanced_sommerfeld_coefficient_mJ_per_K2_per_mol_of_atoms": 0.85, "density_g_per_cm3": 8.33, "volume_Å3_per_atom": 9.94, "magnetic_order": "ferrimagnetic", "kind_of_order_is_decided_in_this_method": true, "net_moment_μB_per_formula_unit": 1.0, "formation_energy_with_spin_orbit_eV_per_atom": -1.041, "band_gap_with_spin_orbit_eV": 0.0, "states_at_fermi_level_with_spin_orbit_per_eV_per_atom": 0.37, "dimensions_of_bonding": 3, "is_polar": false, "nearest_neighbours_Å": {"Mn–O": 1.93, "Rh–O": 1.98, "Pt–O": 1.99}, "neighbours": {"Mn": "6 O at 1.93 Å [MnO₆ octahedron, angles 84 to 96°]", "Pt": "6 O at 1.99 Å [PtO₆ octahedron, angles 87 to 93°]", "Rh": "6 O at 1.98 Å [RhO₆ octahedron]", "O": "1 Mn at 1.93 Å, 1 Rh at 1.98 Å and 1 Pt at 1.99 Å"}, "shortest_distances_of_other_pairs_Å": {"Pt–Rh": 2.87, "Mn–Pt": 3.55, "Mn–Rh": 3.55}, "lowest_mixture_of_other_formulas": [{"formula": "MnO2", "space_group": "P4_2/mnm", "share_of_atoms": 0.333, "formation_energy_eV_per_atom": -2.008, "structure_is_from": "the Materials Project"}, {"formula": "PtO2", "space_group": "Pnnm", "share_of_atoms": 0.333, "formation_energy_eV_per_atom": -0.625, "structure_is_from": "the Materials Project"}, {"formula": "RhO2", "space_group": "P4_2/mnm", "share_of_atoms": 0.333, "formation_energy_eV_per_atom": -0.956, "structure_is_from": "the Materials Project"}], "energy_above_that_mixture_meV_per_atom": 169}, "structure": {"cell": {"a": 4.975, "c": 8.348}, "sites": [["Mn", "2b", 0, 0, 0], ["Pt", "2c", "1/3", "2/3", 0.25], ["Rh", "2d", "2/3", "1/3", 0.25], ["O", "12i", 0.0019, 0.3331, 0.6197]], "relaxed_in": "r²SCAN", "before_relaxation": {"source": "a calculated one from the Alexandria database", "space_group": "P-31c", "cell": {"a": 5.164, "c": 8.842}, "sites": [["Mn", "2b", 0, 0, 0], ["Pt", "2c", "1/3", "2/3", 0.25], ["Rh", "2d", "2/3", "1/3", 0.25], ["O", "12i", 0.0022, 0.3521, 0.627]]}}, "notes_on_the_results": {"notes": ["Through its 6 O, Mn shares corners with 6 Pt and 6 Rh. Through its 6 O, Pt shares edges with 3 Rh, and corners with 6 Mn. Through its 6 O, Rh shares edges with 3 Pt, and corners with 6 Mn.", "The formation energy is relative to antiferromagnetic δ-Mn (lower in r²SCAN than its usual form), fcc Pt, fcc Rh and O₂ molecules.", "The Mn ions lie on a symmetry axis and, by a rough count from the net moment, may have their d level partly filled. Uniform strains that split it led to no clearly lower state, but no run started from a Jahn–Teller distortion that alternates from ion to ion. So r²SCAN could have missed a gap that needs such a distortion, or an order of the orbitals or charges."]}, "run_times": {"relaxation_and_ground_state": ["The learned potential PET-OMat, first guess at the structure, which DFT may not use (18 atoms): 7 s on 4 vCPUs (Intel Xeon).", "Our DFT code, r²SCAN single point, 15 runs (18 atoms): from 9 s (75 k-points, spin-polarised, light settings) to 26 s (144 k-points, spin-polarised, light settings) on 4 vCPUs (AMD EPYC), summing to 3.8 min.", "Our DFT code, r²SCAN single point, 14 runs (spin-polarised): from 7 s (18 atoms, 144 k-points, light settings) to 44 s (36 atoms, 72 k-points, light settings) on 16 vCPUs (AMD EPYC), summing to 3.5 min.", "Our DFT code, r²SCAN relaxation, 2 runs (18 atoms, 320 k-points, spin-polarised): 18 s (5 steps) and 27 s (9 steps) on 16 vCPUs (AMD EPYC).", "Our DFT code, r²SCAN single point with band energies, 2 runs (18 atoms, 600 k-points, spin-polarised): 34 s (bands at 234 k-points) and 34 s (bands at 50 k-points) on 16 vCPUs (AMD EPYC).", "Our DFT code, r²SCAN single point with density of states (18 atoms, 144 k-points, 1,152-point k-mesh for the density of states, spin-polarised): 18 s on 16 vCPUs (AMD EPYC).", "Our DFT code, r²SCAN+SOC single point with density of states (18 atoms, 144 k-points, 1,152-point k-mesh for the density of states): 83 s on 16 vCPUs (Intel Xeon).", "Together these used 2.1 vCPU-hours."]}}